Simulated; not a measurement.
{"formula": "HfTiO4", "space_group": "P2/c", "property": "Seebeck coefficient against doping and temperature", "of": {"carriers": "electrons"}, "method": {"name": "Boltzmann equation at a constant relaxation time, on HSE06's bands with spin–orbit coupling, as our own script fitted them to its levels and r²SCAN's", "program": "The DFT code and BoltzTraP2 26.3.1"}, "notes": ["BoltzTraP2 interpolated the bands from 337 k-points that symmetry leaves distinct, and misses further points near the edges by about 1 meV.", "Each mass is that of one parabolic band with as many electrons and the same conductivity or Seebeck coefficient.", "The values without an axis are for grains of all orientations side by side. In so low a symmetry the axes are the conductivity's principal ones, which are found anew at each doping and temperature.", "While one sign of carrier conducts, the coefficient depends on how the relaxation time changes with energy, and not on its length. The second set of values has scattering in proportion to the density of states, which in doped crystals missed measurements by more, nearly always falling short, and sometimes had the wrong sign.", "Doping only moves the Fermi level in the static crystal's bands, which is crude at 10²¹ per cm³. Phonon drag and polarons are left out, and whether the crystal can be so doped or so heated isn't calculated.", "The remaining notes are on the crystal's structure and ground state.", "In a wide-gap oxide of Ti, V, Nb, Ta, Mo or W, the gap in r²SCAN is typically 0 to 15% below the measured edge of absorption, by our tests."], "caution": "Some of these results are doubtful; see the notes after them.", "structure": {"cell": {"a": 4.884, "b": 5.163, "c": 5.021, "beta": 97}, "sites": [["Hf", "2e", 0, 0.2369, 0.25], ["Ti", "2f", 0.5, 0.6971, 0.25], ["O", "4g", 0.2377, 0.0764, 0.5902], ["O", "4g", 0.2544, 0.4355, 0.9944]], "relaxed_in": "r²SCAN", "starting_structure": "a calculated one from the Alexandria database"}, "values": {"net_doping_per_cm3": [1e+18, 1e+19, 1e+20, 1e+21], "seebeck_coefficient_microvolt_per_K": {"300 K": [-702, -504, -308, -137], "600 K": [-793, -594, -397, -205], "900 K": [-833, -635, -437, -240]}, "seebeck_coefficient_with_scattering_by_density_of_states_microvolt_per_K": {"300 K": [-637, -439, -245, -78], "600 K": [-731, -533, -336, -149], "900 K": [-783, -585, -387, -194]}, "seebeck_coefficient_by_axis_microvolt_per_K": {"best conducting": {"300 K": [-700, -502, -307, -135], "600 K": [-789, -590, -393, -201], "900 K": [-825, -627, -428, -231]}, "second": {"300 K": [-722, -524, -328, -157], "600 K": [-816, -618, -420, -227], "900 K": [-857, -659, -460, -264]}, "third": {"300 K": [-683, -484, -288, -111], "600 K": [-766, -568, -371, -180], "900 K": [-816, -618, -420, -226]}}, "conductivity_over_relaxation_time_1e18_per_ohm_m_s": {"300 K": [0.01, 0.1, 0.99, 8.9], "600 K": [0.0078, 0.078, 0.78, 7.2], "900 K": [0.0061, 0.061, 0.6, 5.7]}, "conductivity_over_relaxation_time_by_axis_1e18_per_ohm_m_s": {"best conducting": {"300 K": [0.018, 0.18, 1.7, 15], "600 K": [0.013, 0.13, 1.3, 12], "900 K": [0.01, 0.1, 1.0, 9.5]}, "second": {"300 K": [0.0068, 0.068, 0.68, 6.7], "600 K": [0.0063, 0.063, 0.63, 6.2], "900 K": [0.0055, 0.055, 0.55, 5.3]}, "third": {"300 K": [0.0057, 0.057, 0.56, 4.4], "600 K": [0.0037, 0.037, 0.36, 3.1], "900 K": [0.0026, 0.026, 0.25, 2.3]}}, "fermi_level_above_the_conduction_band_bottom_eV": {"300 K": [-0.15, -0.09, -0.02, 0.06], "600 K": [-0.36, -0.24, -0.12, 0.02], "900 K": [-0.59, -0.41, -0.23, -0.04]}, "conductivity_mass_in_electron_masses": {"300 K": [2.8, 2.8, 2.8, 3.2], "600 K": [3.6, 3.6, 3.6, 3.9], "900 K": [4.6, 4.6, 4.7, 4.9]}, "seebeck_mass_in_electron_masses": {"300 K": [5.0, 5.0, 5.0, 5.4], "600 K": [5.1, 5.1, 5.1, 5.0], "900 K": [4.6, 4.6, 4.6, 4.5]}, "highest_power_factor_over_relaxation_time_1e10_W_per_m_K2_s": {"300 K": 17, "600 K": 30, "900 K": 33}, "doping_at_that_power_factor_per_cm3": {"300 K": 1e+21, "600 K": 1e+21, "900 K": 1e+21}, "seebeck_coefficient_at_that_power_factor_microvolt_per_K": {"300 K": -137, "600 K": -205, "900 K": -240}, "gap_of_these_bands_eV": 4.81}, "ground_state": {"method": "r²SCAN", "program": "dft", "energy_above_hull_meV_per_atom": 17, "magnetic_order": "none"}, "notes_on_the_results": {"notes": ["The bands are r²SCAN's, corrected by a fit to HSE06's own levels at 44 k-points. Near the edges the fit misses a point that is left out of it by about 6 meV, on average.", "The bands have a gap of 4.81 eV, against a gap of 3.53 eV in r²SCAN with spin–orbit coupling.", "Within 0.3 eV of their bottom, the conduction bands have minima at a point near k = (0.39, 0.5, 0.39) (2 valleys) and at Γ (one valley, 0.27 eV higher). Here k is in the reciprocal axes of the conventional cell. Valleys with a barrier of under 15 meV between them count as one.", "The highest power factor is sought among the dopings of 10¹⁷ to 10²¹ per cm³ that give the coefficient the carriers' own sign, and leave the Fermi level within 0.5 eV of the gap. At 300, 600 and 900 K it is still rising at one of those limits."], "on_the_method": {"known_error": "In our only tests with gaps over 1 eV in r²SCAN, on three oxides and TiCoSb, whose gaps reach 2.2 eV, it fell short of all 14 measured coefficients, typically by a third."}}, "run_times": {"this_property": ["r²SCAN+SOC single point with band energies, 7 runs (12 atoms, 90 k-points): from 8 s (bands at 7 k-points) to 23 s (bands at 93 k-points) on 16 vCPUs (AMD EPYC), summing to 1.9 min.", "Gaussian-process model of a hybrid's correction to the bands, 3 runs: 2 to 3 s each on 4 vCPUs (AMD EPYC), summing to 7 s.", "HSE06+SOC single point with band energies, 2 runs (12 atoms, 36 k-points, light settings): 87 s (bands at 12 k-points) and 1.8 min (bands at 18 k-points) on 16 vCPUs (AMD EPYC).", "BoltzTraP2, band interpolation and Boltzmann transport (12 atoms, 14 bands, 337 irreducible k-points): 9 s on 4 vCPUs (AMD EPYC).", "BoltzTraP2, band interpolation and search for valleys (12 atoms, 14 bands, 337 irreducible k-points): 5 s on 4 vCPUs (AMD EPYC).", "Together these used 84 vCPU-minutes."]}}